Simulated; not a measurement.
{"formula": "Cs2Mg2W3O12", "space_group": "P2_13", "property": "effective masses", "method": {"name": "r²SCAN without spin–orbit coupling or phonons, as the bare bands' conductivity masses, averaged over each edge's carriers at 300 K", "program": "The DFT code and BoltzTraP2 26.3.1"}, "notes": ["The distance to the next band is the least at one k-point, among the states within 0.1 eV of the edge.", "A density-of-states mass gives the effective density of states at 300 K, and can lie under the conductivity mass where a band isn't parabolic.", "Coordinates of k are in the reciprocal axes of the conventional cell.", "The remaining notes are on the crystal's structure and ground state.", "In a wide-gap oxide of Ti, V, Nb, Ta, Mo or W, the gap in r²SCAN is typically 0 to 15% below the measured edge of absorption, by our tests."], "caution": "Some of these results are doubtful; see the notes after them.", "values": {"electron_mass_mₑ": 3.3, "electron_density_of_states_mass_mₑ": 1.8, "effective_density_of_conduction_states_at_300_K_per_cm3": 6.2e+19, "conduction_bottom_at": "Γ", "distance_to_the_next_conduction_band_eV": 0.04, "hole_mass_mₑ": 22, "hole_density_of_states_mass_mₑ": 19, "effective_density_of_valence_states_at_300_K_per_cm3": 2e+21, "valence_top_at": "near k = (0.22, 0, 0)", "distance_to_the_next_valence_band_eV": 0.0}, "structure": {"cell": {"a": 10.913}, "sites": [["Cs", "4a", 0.0719, 0.0719, 0.0719], ["Cs", "4a", 0.2925, 0.2925, 0.2925], ["Mg", "4a", 0.5872, 0.5872, 0.5872], ["Mg", "4a", 0.8634, 0.8634, 0.8634], ["W", "12b", 0.0516, 0.7238, 0.1265], ["O", "12b", -0.0006, 0.0708, 0.3547], ["O", "12b", 0.0136, 0.9627, 0.8005], ["O", "12b", 0.0281, 0.8028, 0.2671], ["O", "12b", 0.0794, 0.2078, 0.7311]], "relaxed_in": "r²SCAN", "starting_structure": "a measured one from the Crystallography Open Database"}, "ground_state": {"method": "r²SCAN", "program": "dft", "energy_above_hull_meV_per_atom": 0, "magnetic_order": "none"}, "notes_on_the_results": {"notes": ["A check of the slopes at some points suggests that the interpolation makes the holes about 11% too heavy."], "on_the_method": {"known_error": "We have no test on bands as narrow as its electrons' and holes', whose masses depend strongly on the functional, and whose real carriers often hop as small polarons."}}, "run_times": {"this_property": ["r²SCAN single point with band energies, 8 runs (76 atoms, 3×3×3 k-mesh): from 29 s (bands at 1 k-point) to 17 min (bands at 160 k-points) on 16 vCPUs, summing to 50 min.", "BoltzTraP2, band interpolation and Boltzmann transport (76 atoms, 50 bands, 50 irreducible k-points): 4 s on 4 vCPUs (AMD EPYC).", "Together these used 13 vCPU-hours."]}}